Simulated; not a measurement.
{"formula": "Nb(PF6)F4", "space_group": "P-1", "property": "relaxed structure and formation energy", "method": {"name": "r²SCAN+rVV10", "program": "dft", "known_error": "On crystals of molecules or chains in our tests, it missed measured formation enthalpies by 0.07 eV per atom and volumes by 3% on average; but in 131 F-rich crystals, r²SCAN+rVV10, mostly without a U, made every volume smaller than the measured one, by 6% on average. Its competing phases and elements may have used any of our builds. Put on one zero, their energies agreed within 0.13 meV per atom in nine of ten, but about one magnetic run in fifty ended in another state."}, "notes": ["The hull is built from a list of measured and predicted phases of these elements, in the same method. Most of those were relaxed by a learned potential and then loosely by DFT, which in a few left the potential's cell as it was.", "In our tests the cohesive energies of 22 transition metals missed by 0.4 eV per atom on average, and a compound carries its elements' errors in proportion.", "A label such as F1 counts that element's sites, in the structure's order.", "The formation energy is relative to bcc Nb, black P (measured enthalpies usually start from red P or else from white P, which lies higher) and F₂ molecules.", "Our list of phases has no other structure of this formula, so none was compared.", "The gap of a halide in r²SCAN+rVV10 is typically 25 to 35% too narrow, by our tests."], "structure": {"cell": {"a": 5.52, "b": 6.625, "c": 9.214, "alpha": 88.96, "beta": 72.94, "gamma": 78.21}, "sites": [["Nb", "2i", 0.1689, 0.3632, 0.2269], ["P", "2i", 0.4627, 0.262, 0.6919], ["F", "2i", 0.0071, 0.2097, 0.1401], ["F", "2i", 0.0943, 0.2792, 0.4233], ["F", "2i", 0.1592, 0.5963, 0.1163], ["F", "2i", 0.2233, 0.4571, 0.6622], ["F", "2i", 0.276, 0.1082, 0.7177], ["F", "2i", 0.3005, 0.8961, 0.2817], ["F", "2i", 0.3547, 0.549, 0.3383], ["F", "2i", 0.3609, 0.3424, 0.8651], ["F", "2i", 0.4393, 0.7795, 0.4849], ["F", "2i", 0.499, 0.2262, 0.1365]], "relaxed_in": "r²SCAN+rVV10", "before_relaxation": {"source": "a guess, made by putting other elements into another crystal's structure, and relaxing or resizing it with learned potentials", "space_group": "P-1", "cell": {"a": 5.53, "b": 7.2, "c": 9.59, "alpha": 87.79, "beta": 74.4, "gamma": 79.36}, "sites": [["Nb", "2i", 0.155, 0.3832, 0.2353], ["P", "2i", 0.4621, 0.2629, 0.6938], ["F", "2i", 0.0021, 0.228, 0.157], ["F", "2i", 0.0783, 0.3118, 0.4265], ["F", "2i", 0.1562, 0.5797, 0.1065], ["F", "2i", 0.2309, 0.4605, 0.6796], ["F", "2i", 0.2553, 0.1353, 0.7144], ["F", "2i", 0.3107, 0.8991, 0.296], ["F", "2i", 0.3357, 0.5716, 0.3303], ["F", "2i", 0.3908, 0.3134, 0.8607], ["F", "2i", 0.467, 0.7479, 0.4762], ["F", "2i", 0.4777, 0.2523, 0.1665]]}}, "values": {"formation_energy_eV_per_atom": -3.058, "energy_above_hull_meV_per_atom": 36, "cohesive_energy_eV_per_atom": 4.66, "band_gap_eV": 5.18, "gap_is_direct": true, "least_direct_gap_eV": 5.18, "density_g_per_cm3": 3.31, "volume_Å3_per_atom": 13.13, "magnetic_order": "none", "dimensions_of_bonding": 1, "is_polar": false, "nearest_neighbours_Å": {"P–F": 1.56, "Nb–F": 1.81}, "neighbours": {"Nb": "6 F (4 at 1.81 to 1.84 and 2 at 2.19 to 2.20 Å) [NbF₆ octahedron, uneven bonds, angles 76 to 105°]", "P": "6 F at 1.56 to 1.73 Å", "F1, F2, F3 and F10": "1 Nb at 1.81 to 1.84 Å", "F4 and F7": "1 P at 1.73 Å and 1 Nb at 2.19 to 2.20 Å (P–F–Nb 143°)", "F5, F6, F8 and F9": "1 P at 1.56 to 1.59 Å"}, "lowest_mixture_of_other_formulas": [{"formula": "NbF5", "space_group": "C2/m", "share_of_atoms": 0.5, "formation_energy_eV_per_atom": -3.36, "structure_is_from": "the Materials Project"}, {"formula": "PF5", "space_group": "P6_3/mmc", "share_of_atoms": 0.5, "formation_energy_eV_per_atom": -2.827, "structure_is_from": "the Materials Project"}], "energy_above_that_mixture_meV_per_atom": 36}, "notes_on_the_results": {"notes": ["DFT reaches this structure both by itself and after a learned potential has taken the relaxation's first steps. No distortion of lower symmetry was looked for, except any that an order of spins or orbitals brings, so the crystal may be unstable against one.", "Through its 6 F, Nb shares corners with 2 P. Through its 6 F, P shares corners with 2 Nb.", "The strongest bonds, judged by their lengths, form chains, and the shortest contact between those is F–F at 2.70 Å.", "No moments survive from a start with parallel spins.", "The band gap is direct, at the zone-boundary point k = (0, 0, 0.5). The valence bands are as high at Γ, to within 0.01 eV. Here k is in the reciprocal axes of the conventional cell."]}, "run_times": {"relaxation_and_ground_state": ["The learned potential PET-MAD, first guess at the structure, which DFT may not use (24 atoms): 17 s on 4 vCPUs (AMD EPYC).", "r²SCAN+rVV10 single point, 2 runs (24 atoms, 32 k-points, spin-polarised): 9 to 13 s each on 16 vCPUs (AMD EPYC).", "r²SCAN+rVV10 relaxation, 4 runs (24 atoms): from 9 s (24 k-points, 5 steps) to 20 s (140 k-points, 2 steps) on 16 vCPUs (AMD EPYC), summing to 59 s.", "r²SCAN+rVV10 single point with band energies, 2 runs (24 atoms, 32 k-points): 7 s (bands at 14 k-points) and 14 s (bands at 128 k-points) on 16 vCPUs (AMD EPYC).", "Together these used 28 vCPU-minutes."]}}